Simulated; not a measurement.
{"formula": "HgBeTe2", "space_group": "I-42d", "property": "point defect", "of": {"defect": "Hg vacancy"}, "method": {"name": "HSE06 supercell at one k-point, with the atoms held where r²SCAN+rVV10 left them after a search in PBEsol, and corrected for its size", "program": "VASP 6.6.1, with our DFT code for the band gap and the permittivities, and pydefect 0.10.1 for the correction", "known_error": "This sort of defect wasn't checked systematically, but donors' levels deeper than 0.1 eV were 0.3 eV from measured ones on average, and anion vacancies' 0.5 eV."}, "notes": ["Charges from +4 to −2 were calculated, in a supercell of 48 atoms whose images lie 11.3 Å apart. There, at one mean-value k-point, away from Γ, VASP relaxed 25 defect structures with PBEsol, and then, with r²SCAN+rVV10, the best at each charge that the defect held. A relaxation stops, often at its first step in the second functional, once it is predicted to gain under 4 meV more in the first or 8 meV in the second, and that gain is counted. One that runs out of steps may have up to 50 meV left. The size correction (after Kumagai and Oba) uses a static permittivity of 14.5 to 15.0 by axis.", "The remaining notes are on the crystal's structure and ground state.", "The gap in r²SCAN+rVV10 is typically 20 to 30% too narrow, by our tests.", "With spin–orbit coupling a gap in r²SCAN+rVV10 is usually too narrow, so it needn't be nearer the real one than the gap without."], "caution": "Some of these results are doubtful; see the notes after them.", "values": {"host_band_gap_eV": 1.91, "stable_charges": [2, 0, -2], "further_charges_may_be_stable": true, "transition_levels": [{"charges": "+2/0", "above_valence_band_eV": 0.05, "below_conduction_band_eV": 1.86}, {"charges": "0/-2", "above_valence_band_eV": 0.26, "below_conduction_band_eV": 1.65}]}, "structure": {"cell": {"a": 6.127, "c": 11.804}, "sites": [["Hg", "4a", 0, 0, 0], ["Be", "4b", 0, 0, 0.5], ["Te", "8d", 0.3021, 0.25, 0.125]], "relaxed_in": "r²SCAN+rVV10", "starting_structure": "a calculated one from the Alexandria database"}, "ground_state": {"method": "r²SCAN+rVV10", "program": "our DFT code", "energy_above_hull_meV_per_atom": 13, "magnetic_order": "none"}, "notes_on_the_results": {"notes": ["VASP then ran HSE06 on four of the defect's structures and on the perfect cell, with the atoms held. Those are the states that were stable in r²SCAN or might become so, and the hybrid hasn't tested any other charge. The valence-band top is the perfect cell's highest level, moved by r²SCAN's step from its k-point to the true top, and the gap of 1.9 eV is HSE06's by our DFT code. These values leave out spin–orbit coupling, which narrows the ground state's gap by 0.27 eV.", "A hybrid can put a charge's structures and spins in another order than r²SCAN+rVV10 does, and tends to favour bonds between anions. So any other one that r²SCAN+rVV10 had relaxed was to be repeated too, if by r²SCAN+rVV10's differences of energy it would come within 0.2 eV of being stable in HSE06, within 0.5 eV at a charge that HSE06 hadn't yet run, or within 0.8 eV where it has more such bonds than r²SCAN+rVV10's choice. That added one run, at a charge of +2. For the charge of +2, a state with one more such bond lies 0.13 eV below the first one that HSE06 ran, and takes its place. r²SCAN+rVV10 had put it 0.10 eV above its own choice.", "As the Fermi level rises through the gap, the defect's charge goes from +2 to 0, then −2. (+2/0) lies 0.05 eV above the valence-band top and 1.86 eV below the conduction-band bottom. It takes more than one electron at once, and there the charge +1 lies at most 0.05 eV higher (which is what a free hole adds to the charge of 0), so the size of any negative U isn't known. (0/−2) lies 0.26 eV above the valence-band top and 1.65 eV below the conduction-band bottom. It takes more than one electron at once (negative U), and there the charge −1 lies 0.17 eV higher by a hydrogen-like estimate.", "Counting from the valence-band top, the study from r²SCAN+rVV10's energies, in the same gap, has (0/−2) at 0.24 eV.", "At a charge of −2, its 4 nearest Te (at first 2.82 Å away) move about 0.25 Å inwards. At a charge of 0, one Te atom nearby moves 1.1 Å towards the site, and then has 1 Be at 2.48 Å, 1 Hg at 2.81 Å and 1 Te at 2.97 Å. At a charge of +2, one Te atom nearby moves 3.2 Å, into the empty site, and then has 3 Te at 2.86 to 2.97 Å.", "At a charge of 0 or above, the vacancy's holes can bond the anions around it in many ways. So further starting structures brought those anions together, or moved one towards the empty site. The most promising new structures, if any, were also relaxed in r²SCAN+rVV10, and count where it finds them clearly lower. A still lower one isn't ruled out. That near the valence-band top, and at so high a charge, (+2/0) may not lie in the gap at all, given the error of the correction for the cell's size.", "At a charge of +2 it has in effect become Te on Hg's site beside a vacancy of Te. No barrier to that change was calculated, so a plain vacancy may persist, with other levels. Only the nearest neighbours are listed, so longer bonds may be left out."]}, "run_times": {"this_property": ["Our DFT code, r²SCAN single point, 2 runs (8 atoms): 9 s (75 k-points) and 15 s (200 k-points) on 4 vCPUs (AMD EPYC).", "Our DFT code, r²SCAN single point with band energies, 3 runs (8 atoms): from 8 s (5×5×5 k-mesh, bands at 4 k-points) to 14 s (75 k-points, bands at 19 k-points) on 4 vCPUs (AMD EPYC), summing to 36 s.", "Our DFT code, HSE06 single point with band energies (8 atoms, 75 k-points, bands at 3 k-points): 49 s on 16 vCPUs (AMD EPYC).", "Our DFT code, r²SCAN DFPT Γ-point phonons, permittivity and Born charges with their ground state (8 atoms, 5×5×5 k-mesh, 7×7×7 k-mesh for the density and further k-points of its own for the field's response): 84 s on 16 vCPUs (AMD EPYC).", "pydefect, finite-size charge corrections, 29 runs: 2 to 4 s each on 4 vCPUs, summing to 63 s.", "Its runs, timed or not, include those on the perfect crystal, and the semilocal search for the defect's structures."]}}